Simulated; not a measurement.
{"formula": "FeSe2", "space_group": "Pa-3", "property": "band gap", "method": {"name": "HSE06, without phonons or spin–orbit coupling, but for the values that name the coupling", "program": "dft", "known_error": "In our tests on eight compounds of Cr, Fe, Co or Ni without moments, HSE06's gap was always wider than the measured one, by 0.5 to 2.3 eV, about as much as it lay above plain r²SCAN's."}, "notes": ["If this gap lies between the filled and the empty d levels of Fe, HSE06 may overstate it, since in pyrite it sets such levels over 1 eV farther apart than GW does (Zhang and Jiang, 2021, Front. Chem. 9, 747972).", "The remaining notes are on the crystal's structure and ground state.", "A real form can lie above another if it is made at high pressure or temperature. DFT can also misrank two forms, as r²SCAN puts rutile above anatase, and hcp Co above bcc."], "caution": "The crystal's structure or ground state is in some doubt; see the notes after the results.", "structure": {"cell": {"a": 5.771}, "sites": [["Fe", "4a", 0, 0, 0], ["Se", "8c", 0.3775, 0.3775, 0.3775]], "relaxed_in": "r²SCAN", "starting_structure": "a calculated one from the Materials Project"}, "values": {"band_gap_eV": 1.58, "gap_type": "direct", "valence_top_at": "Γ", "conduction_bottom_at": "Γ", "least_direct_gap_eV": 1.58, "band_gap_with_spin_orbit_eV": 1.57}, "measured": ["Measured on FeSe2 (Pnnm): band gap 0.9 eV.", "Measured on FeSe2 (orthorhombic, Pnnm): band gap 1.0 eV."], "ground_state": {"method": "r²SCAN", "program": "dft", "energy_above_hull_meV_per_atom": 52, "band_gap_eV": 0.46, "magnetic_order": "none"}, "notes_on_the_results": {"notes": ["The gap with spin–orbit coupling is HSE06's, less the 0.01 eV that the coupling takes from the gap in r²SCAN on this structure.", "The remaining notes are on the crystal's structure and ground state.", "Another structure of this formula, a measured one (COD 9017436) in space group Pnnm, lies 31 meV per atom below the crystal."]}, "run_times": {"this_property": ["HSE06 single point with band energies (12 atoms, 5×5×5 k-mesh, bands at 4 k-points): 26 s on 16 vCPUs (AMD EPYC).", "r²SCAN+SOC single point with band energies (12 atoms, 5×5×5 k-mesh, with a search for the band edges over many further k-points): 43 s on 16 vCPUs (Intel Xeon).", "Together these used 18 vCPU-minutes.", "Of these, the runs added for a study of the band edges with spin–orbit coupling (methods run: r²SCAN+SOC) used 11 vCPU-minutes.", "A calculation may also rest on runs that weren't added for it."]}}